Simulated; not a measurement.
{"formula": "MgSO4·H2O", "space_group": "C2/c", "property": "point defect", "of": {"defect": "Li on Mg's site"}, "method": {"name": "DD-RSH-CAM supercell at one k-point, with the atoms held where r²SCAN left them after a search in PBEsol, and corrected for its size", "program": "VASP 6.6.1, with our DFT code for the band gap and the permittivities, and pydefect 0.10.1 for the correction", "known_error": "Four deep acceptors' levels were 0.4 to 1.2 eV deeper than measured."}, "notes": ["Charges from +1 to −1 were calculated, in a supercell of 90 atoms whose images lie 10.3 Å apart. There, at one mean-value k-point, away from Γ, VASP relaxed eight defect structures with PBEsol, and then, with r²SCAN, the best at each charge that the defect held. A relaxation stops, often at its first step in the second functional, once it is predicted to gain under 4 meV more in the first or 8 meV in the second, and that gain is counted. One that runs out of steps may have up to 50 meV left. The size correction (after Kumagai and Oba) uses a static permittivity of 4.5 to 7.8 by axis.", "Only the nearest neighbours are listed, so longer bonds may be left out.", "In our tests on nine oxides of Zn, Cd or main-group metals, DD-RSH-CAM's gap was always wider than the measured one, by 0.7 eV on average. So this gap may be too wide, and levels may lie nearer one edge or both than is given.", "The remaining notes are on the crystal's structure and ground state.", "The gap in r²SCAN is typically 20 to 30% too narrow, by our tests."], "caution": "Some of these results are doubtful; see the notes after them.", "structure": {"cell": {"a": 6.783, "b": 7.775, "c": 7.507, "beta": 116.09}, "sites": [["Mg", "4c", 0.25, 0.25, 0], ["H", "8f", 0.0875, 0.0439, 0.7057], ["S", "4e", 0, 0.4113, 0.25], ["O", "4e", 0, 0.8812, 0.25], ["O", "8f", 0.0259, 0.3037, 0.1013], ["O", "8f", 0.1972, 0.477, 0.8466]], "relaxed_in": "r²SCAN", "starting_structure": "a measured one from the Crystallography Open Database"}, "values": {"host_band_gap_eV": 10.79, "stable_charges": [0, -1], "further_charges_may_be_stable": true, "transition_levels": [{"charges": "0/-1", "above_valence_band_eV": 2.89, "below_conduction_band_eV": 7.91}]}, "ground_state": {"method": "r²SCAN", "program": "our DFT code", "energy_above_hull_meV_per_atom": 0, "magnetic_order": "none"}, "notes_on_the_results": {"notes": ["VASP then ran DD-RSH-CAM on three of the defect's structures and on the perfect cell, with the atoms held. Those are the states that were stable in r²SCAN or might become so, and the hybrid hasn't tested any other charge. The valence-band top is the perfect cell's highest level, moved by r²SCAN's step from its k-point to the true top, and the gap of 10.8 eV is DD-RSH-CAM's by our DFT code. DD-RSH-CAM's share of exact exchange falls from 100% at short range to 42% at long range, which is the inverse of the crystal's electronic permittivity, and is half way between at 0.3 Å.", "As the Fermi level rises through the gap, the defect's charge goes from 0 to −1. (0/−1) lies 2.89 eV above the valence-band top and 7.91 eV below the conduction-band bottom. No positive state was found to be stable in the gap (but no starting structure put a second hole into the first one's distortion).", "Counting from the valence-band top, the study from r²SCAN's energies, in HSE06's gap of 7.7 eV, has (0/−1) at 2.02 eV. That puts (0/−1) 5.65 eV below HSE06's conduction-band bottom. That study's energy at a charge of 0 isn't plain r²SCAN's, whose self-interaction tends to spread a carrier. The trapped hole's energy is taken from its orbital, as calculated in the same structure without that carrier.", "At a charge of −1, it has 6 O at 2.06 to 2.20 Å and 2 H at 2.51 Å, where Mg had 6 O at 2.02 to 2.15 Å and 2 H at 2.55 Å. At a charge of 0, with one unpaired electron and 72% of the atoms' spin on one O, it has 5 O at 1.92 to 2.20 Å, where Mg had 6 O at 2.02 to 2.15 Å (of which 1 O is now 2.38 Å away).", "At a charge of 0, DD-RSH-CAM leaves a force of 2.9 eV/Å, net of any in the perfect cell, on an atom, so that state might gain up to some tenths of an eV by relaxing. With self-interaction taken out, the study in r²SCAN traps a hole 2.02 eV from the valence-band top, at a charge of 0. Methods can differ by half an eV or more on such a carrier, even on one structure."]}, "run_times": {"this_property": ["Our DFT code, r²SCAN DFPT permittivity and Born charges with their ground state (18 atoms, 63 k-points, further k-points of its own for the field's response): 8 s on 16 vCPUs (AMD EPYC).", "Our DFT code, RPA@r²SCAN dielectric matrix at one q-point with its ground state (18 atoms, 3 k-points, 742 empty bands, 150 eV screening cutoff): 13 s on 16 vCPUs (Intel Xeon).", "Our DFT code, DD-RSH-CAM single point (18 atoms, 30 k-points): 22 s on 16 vCPUs (Intel Xeon).", "Our DFT code, r²SCAN single point (18 atoms, 63 k-points): 14 s on 4 vCPUs (Intel Xeon).", "Our DFT code, HSE06 single point (18 atoms, 30 k-points): 28 s on 16 vCPUs (Intel Xeon).", "Our DFT code, r²SCAN single point with band energies (18 atoms, 135 k-points, bands at 4 k-points): 21 s on 4 vCPUs (Intel Xeon).", "Our DFT code, r²SCAN DFPT Γ-point phonons, permittivity and Born charges with their ground state (18 atoms, 63 k-points, further k-points of its own for the field's response): 24 s on 16 vCPUs (AMD EPYC).", "pydefect, finite-size charge corrections, 15 runs: 2 to 5 s each on 4 vCPUs (AMD EPYC), summing to 39 s.", "Its runs, timed or not, include those on the perfect crystal, and the semilocal search for the defect's structures."]}}